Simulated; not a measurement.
{"material": "amorphous Ge₃₆Se₆₄", "family": "selector and phase-change alloys", "design": {"base": "Ge", "second": "Se", "second_percent": 64, "third": null, "third_percent": 0, "fourth": null, "fourth_percent": 0}, "nominal_atomic_percent": {"Ge": 36.0, "Se": 64.0}, "method": "One cell of this glass, which learned potentials quenched from the melt and DFT then relaxed. One cell's values scatter about the glass's. The melts were cooled under a load, which was chosen to bring six trial glasses near their measured densities. So fast a quench leaves more disorder than a real glass has, and the composition may really crystallise or unmix. VASP then calculated the cells in r²SCAN+rVV10 at one k-point, without spin. A cell counts as relaxed if no force is over 0.15 eV/Å. A learned potential proposes how the ions follow a strain or a field, and directions in which it slides are pinned. That can leave one cell's modulus a fifth too high. The moduli are Voigt's averages, an upper bound. Neighbours are counted within 0.4 Å of the sum of their covalent radii but not across four-membered rings, and their means are over the atoms. The mean bond length averages each kind of bond's median. The formation energy is from the elements' crystals and molecules, whose runs had their own cutoff and k-meshes, with no correction. The electrons' responses are plain r²SCAN's. The spectrum is of independent electrons on a finer mesh, with the empty bands raised by HSE06's shift. Tauc's line is fitted where α is 100,000 to 400,000 per cm. The index is at 1550 nm, from that spectrum alone. The index leaves out the defects' absorption, below the Tauc gap or under 0.25 eV in r²SCAN. A nearly gapless cell's index can be a fifth from the others'.", "check_against_measurements": {"summary": "Against measurements on chalcogenide films and glasses, this method's mean error, and its root-mean-square error in a change, were: density 3% low and 4% (32 cases, and 1 with no value); Young's modulus 14% low and 20% (32 cases); index 7% high and 11% (18 cases); dielectric constant κ 4% high and 24% (8 cases, and 2 with no value); Tauc gap 22% low and 29% (27 cases). Over amorphous materials of all sorts, they were 1% high and 2% for 50 bond lengths, and 1% high and 13% for 53 coordination numbers. Between like materials the Tauc gap did no better than predicting no change. There were too few cases to judge dielectric constant κ. No formation energy or thermal conductivity was compared.", "properties": {"density": {"bar": "met", "least_change_taken_as_resolved": "10%"}, "Young's modulus": {"bar": "missed, with an error in a change of 20%, against a bar of 13% and 44% for predicting no change", "least_change_taken_as_resolved": "22%"}, "refractive index": {"bar": "missed, with an error in a change of 11%, against a bar of 3.5% and 22% for predicting no change", "least_change_taken_as_resolved": "13%"}, "mean bond length": {"bar": "missed, with an error in a change of 2.7% among films, against a bar of 2% and 22% for predicting no change", "least_change_taken_as_resolved": "4%"}, "mean coordination number": {"bar": "missed, with an error in a change of 13% (15% among films), against a bar of 10% and 69% for predicting no change", "least_change_taken_as_resolved": "17%"}}, "failed": {"Tauc gap, between like materials": "an error in a change of 29%, against a bar of 9% and 24% for predicting no change"}}, "atoms_in_the_cell": {"Ge": 36, "Se": 64}, "density_g_per_cm3": 4.265, "youngs_modulus_gpa": 19.357, "mean_coordination": 2.74, "mean_bond_length_angstrom": 2.386, "formation_energy_ev_per_atom": -0.191, "static_dielectric_constant": 10.078, "refractive_index": 2.642, "tauc_gap_ev": 1.287, "bulk_modulus_gpa": 14.841, "shear_modulus_gpa": 7.546, "electronic_dielectric_constant": 6.851, "hse06_gap_between_levels_at_gamma_ev": 1.233, "failures": [], "structure_from_the_learned_potential": {"cubic_cell_side_angstrom": 14.251, "positions_angstrom": {"Ge": [[1.068, 12.514, 12.932], [0.575, 7.077, 3.034], [1.88, 8.062, 6.587], [11.843, 13.139, 11.909], [1.634, 8.895, 14.107], [9.496, 10.575, 12.236], [7.378, 13.859, 2.466], [8.775, 10.353, 1.662], [8.573, 5.778, 4.783], [3.073, 8.195, 10.011], [10.266, 8.312, 7.091], [7.006, 3.12, 6.596], [3.495, 0.569, 11.459], [10.608, 13.038, 3.108], [12.329, 1.293, 4.353], [10.628, 11.45, 8.889], [13.302, 12.248, 1.656], [7.328, 10.246, 9.459], [11.529, 4.834, 2.575], [1.848, 6.219, 12.756], [12.207, 1.638, 10.216], [5.802, 2.499, 9.393], [0.164, 6.33, 9.441], [10.728, 4.528, 11.573], [13.682, 1.008, 7.248], [5.095, 0.18, 14.012], [6.119, 8.441, 4.012], [13.292, 4.594, 0.06], [13.155, 6.374, 6.107], [4.675, 9.715, 7.055], [1.758, 14.014, 5.599], [4.789, 0.979, 4.454], [7.09, 4.456, 12.509], [2.545, 13.854, 2.069], [8.504, 6.121, 0.524], [8.48, 5.925, 9.605]], "Se": [[7.274, 9.926, 11.8], [3.499, 1.962, 9.575], [12.601, 4.535, 4.673], [12.122, 13.365, 9.505], [13.238, 11.401, 12.747], [7.646, 12.203, 0.772], [1.925, 12.434, 3.836], [6.265, 4.97, 0.401], [8.397, 12.131, 8.548], [3.911, 8.703, 3.186], [11.422, 1.035, 6.684], [6.666, 6.352, 11.242], [6.244, 6.177, 4.775], [5.097, 10.943, 9.032], [9.186, 0.554, 3.736], [11.68, 6.607, 7.981], [11.253, 13.411, 0.918], [9.514, 12.925, 12.137], [9.098, 4.67, 2.65], [12.712, 13.009, 4.178], [6.177, 2.885, 4.374], [10.982, 9.788, 10.535], [12.444, 1.083, 12.521], [10.34, 6.759, 11.081], [0.034, 7.761, 12.712], [8.098, 8.15, 8.285], [6.786, 1.342, 0.962], [13.745, 8.375, 5.013], [3.522, 7.471, 13.849], [12.287, 2.906, 1.387], [6.906, 2.334, 11.48], [0.841, 9.35, 2.007], [0.657, 14.107, 0.564], [2.633, 10.454, 6.279], [2.595, 10.728, 12.951], [3.465, 1.802, 13.476], [0.504, 13.126, 7.379], [9.88, 7.754, 4.781], [9.172, 4.101, 6.333], [0.837, 8.667, 8.891], [5.702, 4.46, 8.066], [11.439, 10.397, 6.912], [9.81, 10.865, 3.698], [13.054, 4.321, 11.981], [2.501, 5.633, 10.527], [6.604, 10.071, 5.655], [0.859, 5.441, 7.098], [5.905, 13.19, 4.189], [12.207, 6.506, 1.022], [2.876, 6.963, 4.33], [3.202, 1.748, 2.81], [7.303, 8.493, 1.927], [1.484, 13.67, 10.938], [5.379, 13.416, 11.851], [3.79, 0.51, 6.529], [7.097, 1.14, 7.883], [4.263, 12.652, 1.067], [0.518, 1.83, 5.238], [1.392, 4.537, 0.164], [14.162, 2.407, 9.113], [10.301, 9.57, 14.232], [10.323, 3.016, 9.753], [4.237, 7.479, 7.811], [9.337, 3.891, 13.424]]}}, "structure_relaxed_by_dft": {"cubic_cell_side_angstrom": 14.399, "positions_angstrom": {"Ge": [[1.018, 12.695, 13.025], [0.635, 7.207, 3.001], [1.694, 8.39, 6.709], [11.983, 13.397, 11.755], [1.599, 9.055, 14.276], [9.702, 10.62, 12.394], [7.505, 13.986, 2.487], [8.86, 10.466, 1.696], [8.511, 5.826, 4.759], [2.871, 8.28, 10.135], [10.28, 8.251, 7.158], [7.035, 3.142, 6.691], [3.59, 0.575, 11.616], [10.764, 13.14, 3.107], [12.607, 1.303, 4.351], [10.955, 11.399, 9.078], [13.54, 12.376, 1.793], [7.542, 10.28, 9.587], [11.646, 4.872, 2.616], [1.775, 6.316, 12.932], [12.423, 1.715, 10.17], [5.915, 2.542, 9.528], [14.364, 6.437, 9.456], [10.887, 4.628, 11.717], [13.949, 1.246, 7.333], [5.144, 0.111, 14.222], [6.102, 8.535, 4.029], [13.425, 4.679, 0.077], [13.23, 6.466, 6.025], [4.677, 9.746, 7.208], [1.818, 14.15, 5.684], [4.885, 0.897, 4.506], [7.224, 4.46, 12.636], [2.57, 13.921, 2.116], [8.643, 6.104, 0.506], [8.692, 5.967, 9.784]], "Se": [[7.472, 9.975, 11.94], [3.623, 2.013, 9.751], [12.712, 4.522, 4.686], [11.985, 13.763, 9.377], [13.367, 11.617, 12.589], [7.82, 12.368, 0.774], [1.969, 12.534, 3.937], [6.375, 4.962, 0.374], [8.632, 12.088, 8.677], [3.94, 8.987, 3.189], [11.708, 1.302, 6.68], [6.787, 6.351, 11.374], [6.17, 6.178, 4.549], [5.261, 10.783, 9.265], [9.343, 0.545, 3.689], [11.713, 6.499, 7.9], [11.489, 13.428, 0.924], [9.713, 12.979, 12.273], [9.213, 4.68, 2.678], [12.838, 13.113, 4.284], [6.305, 2.795, 4.449], [11.128, 9.658, 10.781], [12.616, 1.147, 12.512], [10.486, 6.875, 11.29], [14.358, 7.865, 12.994], [8.182, 8.101, 8.447], [6.831, 1.311, 1.002], [13.556, 8.395, 4.736], [3.473, 7.599, 14.009], [12.407, 2.969, 1.368], [7.095, 2.351, 11.572], [0.875, 9.543, 2.04], [0.694, 14.251, 0.587], [2.736, 10.828, 6.638], [2.521, 10.876, 13.055], [3.553, 1.77, 13.668], [0.5, 13.434, 7.497], [9.795, 7.798, 4.848], [9.147, 4.221, 6.386], [0.604, 8.823, 9.236], [5.74, 4.489, 8.176], [11.482, 10.242, 6.993], [9.842, 11.027, 3.751], [13.221, 4.45, 12.153], [2.331, 5.717, 10.689], [6.658, 9.977, 5.832], [0.77, 5.617, 7.072], [6.035, 13.272, 4.213], [12.326, 6.571, 1.091], [2.876, 7.247, 4.368], [3.311, 1.654, 2.839], [7.404, 8.606, 1.988], [1.552, 13.899, 11.074], [5.445, 13.539, 12.047], [3.878, 0.467, 6.586], [7.195, 1.181, 7.998], [4.288, 12.706, 1.101], [0.661, 1.855, 5.225], [1.385, 4.591, 0.168], [0.044, 2.644, 9.178], [10.377, 9.607, 0.058], [10.596, 3.218, 9.849], [3.958, 7.533, 7.816], [9.46, 3.923, 13.583]]}}, "run_times": ["melt and quench on a learned NEP in LAMMPS, and an anneal on PET-MAD-S 1.6, 6 runs (100 atoms): 1,339 to 1,362 s each on 4 vCPUs (AMD EPYC).", "r²SCAN+rVV10 relaxation in VASP, 6 runs (100 atoms): 632 to 1,674 s each on 16 vCPUs (AMD EPYC, Intel Xeon).", "r²SCAN response to a field in VASP, 4 runs (100 atoms): 1,299 to 1,549 s each on 16 vCPUs (AMD EPYC).", "r²SCAN+rVV10 force constants in VASP, 4 runs (100 atoms): 442 to 627 s each on 16 vCPUs (AMD EPYC, Intel Xeon).", "r²SCAN+rVV10 elastic constants in VASP, 6 runs (100 atoms): 721 to 1,380 s each on 16 vCPUs (AMD EPYC, Intel Xeon).", "HSE06 levels in VASP, 4 runs (100 atoms): 138 to 206 s each on 16 vCPUs (AMD EPYC).", "r²SCAN optical spectrum in VASP, 4 runs (100 atoms): 346 to 585 s each on 16 vCPUs (AMD EPYC, Intel Xeon)."]}